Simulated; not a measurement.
{"material": "amorphous Zn₆₀Sn₄₀ oxide", "family": "amorphous oxide semiconductors", "design": {"base": "Sn", "second": "Zn", "second_percent": 60, "third": null, "third_percent": 0, "fourth": null, "fourth_percent": 0}, "nominal_atomic_percent": {"O": 58.33, "Sn": 16.67, "Zn": 25.0}, "method": "One cell of this glass, which learned potentials quenched from the melt and DFT then relaxed. One cell's values scatter about the glass's. Springs kept the hot anions from pairing. So fast a quench leaves more disorder than a real glass has, and the composition may really crystallise or unmix. VASP then calculated the cells in r²SCAN+rVV10 at one k-point, without spin. A cell counts as relaxed if no force is over 0.15 eV/Å. A learned potential proposes how the ions follow a strain or a field, and directions in which it slides are pinned. That can leave one cell's modulus a fifth too high. The moduli are Voigt's averages, an upper bound. Neighbours are counted within 1.32 times the cation's usual distance to its three nearest anions, and their means are over the cations. The mean bond length averages each kind of bond's median. The formation energy is from the elements' crystals and molecules, whose runs had their own cutoff and k-meshes, with no correction. The electrons' responses are plain r²SCAN's. The spectrum is of independent electrons on a finer mesh, with the empty bands raised by HSE06's shift. Tauc's line is fitted where α is 30,000 to 200,000 per cm, and no gap is given where it ends well below the cells' lowest transitions. The index is at 633 nm, from ε∞ in a finite field, with that spectrum's dispersion.", "check_against_measurements": {"summary": "Against measurements on dense films and bulk glasses of oxides and oxynitrides, this method's mean error, and its root-mean-square error in a change, were: density 1% low and 5% (45 cases); Young's modulus 18% low and 21% (29 cases); index 1% high and 3% (34 cases); dielectric constant κ 3% low and 37% (76 cases); Tauc gap 13% low and 23% (31 cases, and 1 with no value). Over amorphous materials of all sorts, they were 1% high and 2% for 50 bond lengths, and 1% high and 13% for 53 coordination numbers. No formation energy or thermal conductivity was compared.", "properties": {"density": {"bar": "met", "least_change_taken_as_resolved": "12%"}, "Young's modulus": {"bar": "missed, with an error in a change of 21% (23% among films), against a bar of 11% and 64% for predicting no change", "least_change_taken_as_resolved": "26%"}, "refractive index": {"bar": "missed, with an error in a change of 4.1% among films, against a bar of 3.5% and 19% for predicting no change", "least_change_taken_as_resolved": "7%"}, "dielectric constant κ": {"bar": "missed, with an error in a change of 37% (45% among films), against a bar of 15% and 90% for predicting no change", "least_change_taken_as_resolved": "57%"}, "mean bond length": {"bar": "missed, with an error in a change of 2.7% among films, against a bar of 2% and 22% for predicting no change", "least_change_taken_as_resolved": "4%"}, "mean coordination number": {"bar": "missed, with an error in a change of 13% (15% among films), against a bar of 10% and 69% for predicting no change", "least_change_taken_as_resolved": "17%"}}}, "atoms_in_the_cell": {"O": 59, "Sn": 17, "Zn": 25}, "density_g_per_cm3": 6.028, "youngs_modulus_gpa": 104.928, "mean_coordination": 5.0, "mean_bond_length_angstrom": 2.028, "formation_energy_ev_per_atom": -1.658, "bulk_modulus_gpa": 108.815, "shear_modulus_gpa": 39.173, "failures": [], "structure_from_the_learned_potential": {"cubic_cell_side_angstrom": 10.812, "positions_angstrom": {"O": [[7.65, 10.463, 6.77], [4.183, 4.35, 5.108], [7.931, 6.288, 0.986], [7.76, 8.911, 0.376], [9.028, 5.33, 8.396], [6.086, 2.988, 8.656], [5.652, 1.804, 0.777], [0.883, 7.196, 2.417], [7.946, 3.448, 1.643], [10.776, 0.05, 3.139], [1.957, 1.149, 0.36], [3.6, 3.473, 10.195], [6.075, 5.407, 9.841], [7.903, 7.77, 8.86], [10.31, 10.331, 0.251], [7.948, 0.812, 3.894], [3.658, 4.965, 7.829], [2.68, 5.634, 0.755], [5.503, 9.393, 4.535], [10.544, 0.451, 5.977], [0.86, 8.435, 5.089], [6.752, 6.628, 3.945], [5.667, 9.0, 9.474], [10.069, 0.658, 8.722], [3.088, 7.192, 9.363], [7.439, 0.451, 9.368], [9.09, 8.049, 6.285], [9.71, 3.104, 4.641], [1.226, 5.262, 4.686], [7.902, 0.573, 1.282], [8.984, 2.936, 9.942], [2.775, 10.788, 5.586], [3.787, 7.158, 3.331], [1.934, 9.126, 0.285], [9.013, 8.45, 2.96], [6.218, 7.582, 6.621], [6.853, 3.66, 3.907], [5.396, 4.638, 1.906], [8.673, 2.51, 7.164], [10.465, 7.058, 10.717], [9.235, 5.661, 3.117], [0.871, 3.535, 6.816], [5.229, 0.154, 7.505], [0.968, 4.061, 9.769], [1.62, 1.347, 8.285], [10.786, 9.085, 8.49], [0.313, 3.857, 1.748], [3.522, 2.518, 7.011], [6.77, 4.913, 6.754], [3.339, 7.313, 5.799], [8.973, 5.498, 5.693], [6.321, 2.381, 6.044], [4.968, 7.536, 0.628], [5.083, 1.466, 3.283], [2.859, 9.994, 8.794], [2.807, 10.713, 2.801], [0.848, 6.348, 7.603], [4.59, 10.301, 0.66], [3.069, 2.956, 2.217]], "Sn": [[5.074, 3.832, 6.925], [10.633, 1.943, 7.34], [7.247, 5.158, 2.557], [5.151, 7.442, 4.879], [6.487, 10.48, 0.069], [3.75, 1.162, 1.542], [6.901, 1.358, 7.685], [1.962, 7.084, 4.168], [7.956, 6.584, 7.218], [1.024, 10.593, 9.626], [3.304, 0.559, 7.366], [6.949, 1.931, 2.526], [2.01, 3.713, 0.662], [7.981, 3.655, 5.588], [9.737, 7.059, 1.774], [6.715, 7.266, 10.454], [3.789, 8.828, 10.256]], "Zn": [[9.654, 3.521, 0.705], [1.585, 7.196, 0.49], [4.573, 3.526, 3.437], [5.516, 3.505, 10.654], [4.116, 10.665, 4.202], [8.672, 7.283, 4.497], [4.004, 5.507, 9.78], [10.742, 5.607, 9.247], [2.385, 3.404, 8.529], [6.237, 9.226, 7.631], [9.163, 10.184, 2.167], [10.675, 4.363, 3.537], [0.246, 8.009, 6.863], [7.718, 4.116, 9.121], [9.471, 10.003, 7.211], [9.821, 1.257, 4.276], [1.108, 10.334, 4.701], [1.204, 10.506, 1.684], [10.74, 5.185, 6.365], [9.437, 8.685, 9.917], [2.795, 6.728, 7.522], [7.019, 10.399, 4.95], [9.067, 1.072, 10.361], [2.42, 3.945, 5.671], [4.239, 6.169, 1.765]]}}, "structure_relaxed_by_dft": {"cubic_cell_side_angstrom": 10.819, "positions_angstrom": {"O": [[7.647, 10.474, 6.779], [4.206, 4.381, 5.113], [7.936, 6.294, 0.986], [7.753, 8.914, 0.384], [9.03, 5.342, 8.412], [6.089, 2.992, 8.662], [5.651, 1.81, 0.783], [0.893, 7.197, 2.413], [7.948, 3.447, 1.635], [10.776, 0.046, 3.142], [1.967, 1.17, 0.358], [3.607, 3.471, 10.196], [6.077, 5.413, 9.843], [7.904, 7.776, 8.869], [10.322, 10.341, 0.251], [7.945, 0.816, 3.899], [3.665, 4.972, 7.835], [2.672, 5.622, 0.756], [5.501, 9.384, 4.524], [10.555, 0.454, 5.984], [0.857, 8.435, 5.09], [6.758, 6.628, 3.945], [5.666, 9.008, 9.474], [10.069, 0.651, 8.721], [3.078, 7.204, 9.374], [7.439, 0.47, 9.384], [9.099, 8.063, 6.305], [9.719, 3.105, 4.649], [1.242, 5.262, 4.686], [7.9, 0.569, 1.288], [9.011, 2.942, 9.938], [2.772, 10.785, 5.592], [3.788, 7.161, 3.327], [1.937, 9.141, 0.287], [9.025, 8.447, 2.961], [6.223, 7.582, 6.622], [6.87, 3.664, 3.908], [5.404, 4.635, 1.901], [8.676, 2.516, 7.171], [10.474, 7.054, 10.723], [9.243, 5.651, 3.116], [0.869, 3.54, 6.821], [5.227, 0.166, 7.519], [0.969, 4.054, 9.77], [1.62, 1.348, 8.292], [10.813, 9.088, 8.498], [0.321, 3.858, 1.748], [3.527, 2.523, 7.002], [6.775, 4.921, 6.761], [3.341, 7.312, 5.803], [8.976, 5.509, 5.696], [6.326, 2.386, 6.043], [4.96, 7.534, 0.622], [5.086, 1.453, 3.286], [2.872, 10.016, 8.81], [2.806, 10.718, 2.798], [0.849, 6.343, 7.603], [4.598, 10.311, 0.663], [3.072, 2.956, 2.226]], "Sn": [[5.083, 3.839, 6.93], [10.638, 1.948, 7.35], [7.256, 5.161, 2.556], [5.153, 7.432, 4.88], [6.496, 10.482, 0.067], [3.755, 1.164, 1.546], [6.904, 1.363, 7.689], [1.964, 7.089, 4.167], [7.96, 6.589, 7.229], [1.027, 10.597, 9.632], [3.301, 0.564, 7.368], [6.95, 1.936, 2.527], [2.013, 3.693, 0.656], [7.989, 3.661, 5.592], [9.753, 7.05, 1.78], [6.717, 7.268, 10.464], [3.791, 8.842, 10.263]], "Zn": [[9.658, 3.547, 0.704], [1.594, 7.196, 0.468], [4.572, 3.533, 3.447], [5.527, 3.513, 10.665], [4.117, 10.671, 4.205], [8.669, 7.308, 4.51], [3.999, 5.514, 9.788], [10.754, 5.601, 9.248], [2.388, 3.41, 8.527], [6.237, 9.232, 7.631], [9.151, 10.187, 2.187], [10.696, 4.357, 3.542], [0.258, 8.015, 6.873], [7.727, 4.112, 9.122], [9.472, 10.007, 7.216], [9.819, 1.254, 4.282], [1.101, 10.337, 4.702], [1.193, 10.516, 1.687], [10.749, 5.188, 6.354], [9.445, 8.677, 9.916], [2.795, 6.733, 7.53], [7.005, 10.412, 4.96], [9.081, 1.08, 10.377], [2.436, 3.964, 5.694], [4.232, 6.159, 1.764]]}}, "run_times": ["melt and quench on the learned potential PET-MAD-S 1.6 (with VASP's single points, to correct its pressure), 6 runs (101 to 103 atoms): 2,135 to 4,662 s each on 16 vCPUs (AMD EPYC, Intel Xeon).", "r²SCAN+rVV10 relaxation in VASP, 6 runs (101 to 103 atoms): 656 to 1,778 s each on 16 vCPUs (AMD EPYC, Intel Xeon).", "r²SCAN response to a field in VASP, 4 runs (101 to 103 atoms): 1,670 to 4,179 s each on 16 vCPUs (AMD EPYC, Intel Xeon).", "r²SCAN+rVV10 force constants in VASP, 4 runs (101 to 103 atoms): 1,428 to 2,109 s each on 16 vCPUs (AMD EPYC, Intel Xeon).", "r²SCAN+rVV10 elastic constants in VASP, 6 runs (101 to 103 atoms): 2,288 to 6,861 s each on 16 vCPUs (AMD EPYC, Intel Xeon).", "HSE06 levels in VASP, 4 runs (101 to 103 atoms): 302 to 481 s each on 16 vCPUs (AMD EPYC, Intel Xeon).", "r²SCAN optical spectrum in VASP, 4 runs (101 to 103 atoms): 1,475 to 1,653 s each on 16 vCPUs (AMD EPYC, Intel Xeon)."]}